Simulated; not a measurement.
{"film": "amorphous InGaZnO₄ of low density (5.53 g/cm³)", "defect": "one Cl in place of an O", "series": "Cl atoms in place of O in amorphous InGaZnO₄ of low density (5.53 g/cm³), from site to site", "method": "Plane-wave PAW DFT in our DFT code, at the one k-point (¼, ¼, ¼) and at the film's own fixed lattice. r²SCAN found the structures, with the middle of a smooth cutoff at 330 eV in the searches and then at 540 eV. HSE06, DD-PBE0 and HISS are single points at those structures, at 510 eV. DD-PBE0 has 1/ε∞ = 0.292 of exact exchange, by the film's calculated ε∞, and HISS is a double range-separated hybrid. An even number of electrons was relaxed without spin, and then tested for a lower magnetic state in r²SCAN, but not in the hybrids. \"HSE06, relaxed\" is no single point, but has each structure converged again in HSE06. At each charge DFT relaxed starting structures about the site. Where a first round of those gave a form of the wanted sort, with an even number of electrons, a learned potential proposed more. The lowest form of that sort was taken, which needn't be the lowest in the cell. Where hops were searched, it then settled, step by step, into any lower minimum that it reaches with its charge kept, either over less than 0.2 eV or, if that minimum is no hop away, by a way no higher than its lowest hop. The film wasn't annealed about it. At +1 it's the ion Cl⁻ at the chosen O's site, or within 2.5 Å of it. At −1, r²SCAN searched for a form that traps two further electrons on metals, of which one lies within 4.2 Å of that site or of the ion. Where there is none, or the level (+1/−1) lies over the conduction edge, it's a shallow donor as far as this search shows, and any such trap is at most metastable. Its starts had the ion at or beside its site, so that form and level are for an ion that has had no time to diffuse away. Parting into a neutral vacancy and a distant ion is often lower, and is estimated apart, where both were calculated. That adds the vacancy's formation energy to that of the added ion that is its cell's lowest in r²SCAN, with no interaction or barrier. Charge 0 wasn't searched, since all three traps of one electron that we tested gave it to the band in a larger cell. A formation energy has the Fermi level at the same method's conduction edge, counts Cl from ½Cl₂ and O from ½O₂ at rest, and has Kumagai and Oba's correction for a charge's images. A level (q/q′) is the Fermi level at which those charges' lowest forms tie. Unless they say otherwise, levels are counted from the same method's conduction edge in the perfect cell, with its atoms at rest, so a positive one is in the band. The valence edge is that cell's highest filled level, and a level under it means that the holes would rather be in the band. Two charges' forms may lie at different places, and what is calculated from both then includes the energy of that move. The edges are from a 2×2×2 mesh through Γ. Electrons that spread over more than a quarter of the atoms are the band's, and give no value. Atoms' charges and spins, lengths and harmonic wavenumbers are r²SCAN's, the last with all but the defect's own atoms held. A free energy adds the ideal gases, those atoms' modes and an O₂'s spin states, less the chosen O's three modes for each O of the film that those atoms include or replace, and no other change in the film's vibrations or edges. To see whether the glass itself had relaxed, each of r²SCAN's forms was undone and relaxed, which can miss a gain. A form one hop away wasn't, and may include one. It's the end of a hop that was recorded, and others may end lower. In, Ga and Zn count as bonded to O, F or N within 2.65, 2.35 and 2.5 Å, and to Cl within 0.35 more. Two anions are bonded within 2.1 Å, or 2.3 with Cl. A metal's count of O leaves out an added O₂. Its bond to O is broken or made if it passes that length by 0.15 Å on both sides. Coordinates are in Å from the middle of the defect's anions, or from the O that has most of a lone hole, as are a form's distances to the chosen site and to other forms. The film's change leaves out any atom that is added or taken out, with its bonds.", "film's_making": "The film is modelled by 8 cubic, periodic and stoichiometric cells of 168 atoms, with no surface and no hydrogen of their own. A learned potential cooled each from a melt, at 10 K/ps from 1,900 to 700 K, in a swollen box that it then released, which left it less dense, with wider voids. r²SCAN relaxed the cells to zero pressure, though a cube keeps a shear stress of about 1 GPa, and aged them: it put a vacancy (neutral, and +2) or a proton at each O, or a hydride beside each metal atom, relaxed, undid that and relaxed again, and kept any form that was over 0.04 eV lower with no O–O or metal–metal bond. A wider search can still find lower ones. A sputtered or ALD film isn't made so, and its structure may differ.", "known_errors": "At 30 sites of ten such defects in three compositions, r²SCAN's search was repeated with up to twice the starts and other random shakes. Of their 55 forms, 51 kept their energy within 0.05 eV. The other four differed by 0.3 to 0.5 eV (20 to 35% of r²SCAN's mean gap), two each way, so a search can miss a lower form. The two that fell were among the five traps beside F or Cl, so the level (+1/−1) may well be too high, there by 0.15 eV. In cells four times as large, relaxed again in r²SCAN at the lower cutoff and with no new search, 55 formation energies moved by 0.13 eV, and 39 levels by 0.12 (root mean squares; both about 9% of that gap). Those of charged added O, of two holes and of two trapped electrons moved by up to 0.5. At the same structures, 16 r²SCAN levels differed in VASP by 0.04 eV, and 47 formation energies by 0.08 (root mean squares; 3 and 6% of that gap). At 15 sites this defect's formation energy at +1 was higher there, by 0.13 eV (9%) on average, for a reason that we haven't traced. From each method's conduction edge, 27 two-electron levels of added O, and of N, F or Cl in an O's place, lay on average 0.60 eV higher in r²SCAN than in the RPA with G₀W₀'s edge, and 0.42 higher in HSE06 (20 and 14% of G₀W₀'s gap). DD-PBE0's and HISS's differed from the RPA's by 2 and 4% of it (root mean squares).", "lab_check": "No energy or level of this defect in an amorphous film was compared with a measurement, so those and their trends with composition are unchecked. In crystals, the enthalpies of making ZnCl₂, GaCl₃ and InCl₃ from their metals' oxides and Cl₂, with O₂ given off, were compared with measured ones, at 298 K and with r²SCAN's harmonic modes. HSE06's were 0.06 eV off for each Cl (a root mean square; 25% of these small enthalpies), within our bar of 0.2 eV, r²SCAN's 28%, DD-PBE0's 24% and HISS's 9%. HSE06's changes between metals were off by 12% of the measured changes, within our bar of 50%. None has dispersion, which would lower these open crystals, so errors may cancel there. HSE06's gap of amorphous InGaZnO₄ is 21% under measured ones, and DD-PBE0's and HISS's are 8 to 9% over.", "cell": {"atoms": "In24 Ga24 Zn24 O96", "side_Å": 13.16, "film's_density_g/cm³": 5.53}, "site": "cell 4, site 130 (In2GaZn), an O that was chosen at random, apart from its cell's others", "that_O_in_the_perfect_film": {"its_metals_(and_how_many_O_each_has)": "Ga at 1.86 Å (4 O), Zn at 1.94 Å (4 O), In at 2.32 Å (6 O), In at 2.40 Å (6 O)", "Bader_charge_e": -1.31, "electron's_potential_energy_over_the_mean_at_O_eV": -0.0, "atoms_within_3.5_Å_of_it_xyz": "O 0.00 0.00 0.00; Ga -0.78 1.58 -0.61; Zn 0.46 -1.54 -1.08; In 2.05 1.04 -0.27; In -1.48 0.06 1.88; O -1.20 2.13 1.09; O 2.22 -0.67 -1.58; O 0.74 2.41 -1.27; O -0.47 -1.79 2.23; O -1.96 1.23 -1.97; O 1.86 1.63 1.79; O 1.49 -2.80 0.17; O -3.21 0.12 0.58; Ga 1.22 -2.29 2.00; O -0.50 -2.48 -2.41"}, "cell's_gap_eV": {"r²SCAN": 1.46, "HSE06": 2.6, "DD-PBE0": 3.71, "HISS": 3.5, "HSE06, relaxed": 2.68}, "calculated_static_permittivity_in_the_correction": 11.0, "charges": [{"charge": "+1", "starting_structures": "26, of which 1 went to another place or bonding", "it_is": "a chloride ion", "its_anions": [{"atom": "Cl", "its_metals_(and_how_many_O_each_has)": "Zn at 2.26 Å (3 O), In at 2.63 Å (5 O), In at 2.83 Å (5 O)", "Bader_charge_e": -0.67}], "from_the_chosen_site_Å": 0.62, "film's_change": {"furthest_move": "Ga by 1.17 Å", "move_over_0.5_Å": "2 Ga, 3 O and 1 Zn", "bonds_broken": "3 Zn–O", "bonds_made": "2 Ga–O and 2 Zn–O"}, "atoms_within_3.5_Å_xyz": "Cl 0.00 0.00 0.00; Zn 1.12 -1.72 -0.96; In -1.11 0.28 2.36; In 2.47 1.36 -0.08; O -0.74 2.31 1.56; O 2.63 -0.47 -1.24; Ga -0.55 2.93 -0.18; O -1.51 2.06 -1.53; O -0.01 -1.56 2.61; O -2.85 0.42 1.07; O 1.16 2.81 -0.87; O -0.06 -2.49 -2.17; O 2.02 -2.65 0.51; O 2.25 1.72 2.02", "its_own_atoms'_wavenumbers_cm⁻¹": [312, 191, 124], "formation_energy_eV": {"r²SCAN": 1.61, "HSE06": 2.06, "DD-PBE0": 2.51, "HISS": 2.49, "HSE06, relaxed": 2.09}, "of_which_the_images'_correction_in_r²SCAN_eV": 0.09, "to_add_for_a_free_energy_eV": {"against": "1 bar of Cl₂ and 0.2 bar of O₂"}}, {"charge": "−1", "starting_structures": "46, of which 27 shared their charge with a band, or had no bond to hold it", "it_is": "a chloride ion, with two electrons trapped near it", "its_anions": [{"atom": "Cl", "its_metals_(and_how_many_O_each_has)": "In at 2.53 Å (5 O)", "Bader_charge_e": -0.7}], "trapped_electrons": {"of_the_highest_filled_level": "Zn with 3 O has 19% (and gains 0.44 e), In with 4 O has 18% (and gains 0.66 e)", "closest_of_those_metals": "Zn–In at 2.72 Å, against 3.89 in the perfect film"}, "from_the_chosen_site_Å": 4.27, "film's_change": {"furthest_move": "Ga by 1.29 Å", "move_over_0.5_Å": "2 Ga, 2 Zn, 6 O and 2 In", "bonds_broken": "2 In–O and 3 Zn–O", "bonds_made": "1 In–O, 2 Ga–O and 1 Zn–O"}, "atoms_within_3.5_Å_xyz": "Cl 0.00 0.00 0.00; In -0.53 1.75 1.76; Ga 1.47 2.18 -0.71; O 2.73 0.83 -1.11; O 0.00 2.42 -1.88; O -2.72 -0.70 -1.30; O 2.63 -1.54 0.63; In 1.08 -2.77 1.13; O 1.12 2.82 1.02; Ga 2.81 -1.03 -1.17; O -2.15 0.58 2.34; O -0.86 -3.11 0.31; In -3.30 -0.04 0.63; Ga -2.18 -2.49 -0.95; O -1.80 2.97 0.38", "its_own_atoms'_wavenumbers_cm⁻¹": [226, 166, 139], "trapped_electrons'_Kohn–Sham_level_from_the_conduction_edge_eV": {"r²SCAN": -0.42, "HSE06": -1.02, "DD-PBE0": -1.98, "HISS": -1.52, "HSE06, relaxed": -1.05}, "formation_energy_eV": {"r²SCAN": 2.52, "HSE06": 2.55, "DD-PBE0": 2.13, "HISS": 2.49, "HSE06, relaxed": 2.5}, "of_which_the_images'_correction_in_r²SCAN_eV": 0.14, "to_add_for_a_free_energy_eV": {"against": "1 bar of Cl₂ and 0.2 bar of O₂"}}], "between_the_charges'_forms_in_r²SCAN_Å": {"+1 and −1": 3.7}, "levels_from_the_conduction_edge_eV": {"(+1/−1)": {"r²SCAN": 0.45, "HSE06": 0.25, "DD-PBE0": -0.19, "HISS": 0.0, "HSE06, relaxed": 0.2}}, "stablest_of_these_charges_at_the_conduction_edge,_before_any_hop": {"r²SCAN": "+1", "HSE06": "+1", "DD-PBE0": "−1", "HISS": "+1", "HSE06, relaxed": "+1"}, "those_methods_agree_on_it": false, "formation_energy_of_this_site's_bare_vacancy,_before_any_settling_elsewhere,_by_charge_eV": {"+2": {"r²SCAN": 3.42, "HSE06": 3.75, "DD-PBE0": 4.74, "HISS": 4.72, "HSE06, relaxed": 3.84}, "0": {"r²SCAN": 3.74, "HSE06": 3.58, "DD-PBE0": 3.68, "HISS": 4.05, "HSE06, relaxed": 3.57}}, "energy_of_filling_it_from_½Cl₂,_with_electrons_at_the_conduction_edge_eV": {"from charge 0 to +1": {"r²SCAN": -2.12, "HSE06": -1.52, "DD-PBE0": -1.18, "HISS": -1.56, "HSE06, relaxed": -1.48}, "from charge +2 to +1": {"r²SCAN": -1.8, "HSE06": -1.69, "DD-PBE0": -2.23, "HISS": -2.23, "HSE06, relaxed": -1.75}}, "if_it_parts_into_that_vacancy_and_a_distant_ion": {"added_ions_compared_in_this_cell": 1, "formation_energy_of_the_lowest_at_−1_eV": {"r²SCAN": -1.49, "HSE06": -1.32, "DD-PBE0": -1.81, "HISS": -1.67, "HSE06, relaxed": -1.35}, "its_sum_with_the_neutral_vacancy's_eV": {"r²SCAN": 2.24, "HSE06": 2.26, "DD-PBE0": 1.88, "HISS": 2.38, "HSE06, relaxed": 2.22}, "that_sum_over_the_searched_form_at_−1_eV": {"r²SCAN": -0.27, "HSE06": -0.29, "DD-PBE0": -0.26, "HISS": -0.11, "HSE06, relaxed": -0.28}, "level_(+1/−1)_with_that_sum,_from_the_conduction_edge_eV": {"r²SCAN": 0.31, "HSE06": 0.1, "DD-PBE0": -0.32, "HISS": -0.06, "HSE06, relaxed": 0.06}}, "notes": ["At charge +1, this is the form into which it settled while its hops were searched, 0.09 eV under the first search's lowest in r²SCAN. ", "At charge −1, in r²SCAN, the highest filled level lies within 0.55 eV of the conduction edge, so in a larger cell the band may take its electrons.", "At charge −1 the ion lies 4.3 Å from its site, so that form may be better seen as an added ion near a neutral vacancy.", "At charge +1, the film doesn't go back once the defect is undone, but in r²SCAN stays 0.05 eV over where it began.", "At charge −1, the film doesn't go back once the defect is undone, but in r²SCAN stays 0.79 eV over where it began.", "At charge +1, r²SCAN's search also reached a form that is 0.16 eV lower, but isn't counted, as it has another place or bonding.", "In r²SCAN, HSE06, HISS and relaxed HSE06 it's a shallow donor here, unless the ion can leave its site behind, and this form at −1 is at most metastable."], "note_on_the_runs": "A run of rough relaxations has up to four, with the time of all and the steps of the longest.", "run_times": ["rough r²SCAN relaxations of a search, in our DFT code, 43 runs (168 atoms): 127 to 1,816 s each on 4 vCPUs (AMD EPYC, AMD EPYC 9755, Intel Xeon).", "relaxations with a learned potential, and not DFT (168 atoms): 7 s on one shared H100.", "r²SCAN relaxation and single point, in our DFT code, 6 runs (168 atoms): 216 to 378 s each on 8 vCPUs (AMD EPYC, AMD EPYC 9755, Intel Xeon).", "single points in HSE06, DD-PBE0, HISS, with the search for lower states, in our DFT code, 3 runs (168 atoms): 41 to 50 s each on one H100.", "HSE06 relaxation and single point, in our DFT code, 3 runs (168 atoms): 24 to 27 s each on one H100.", "r²SCAN force constants by finite differences, in our DFT code, 4 runs (168 atoms): 199 to 583 s each on 8 vCPUs (AMD EPYC, Intel Xeon).", "the molecule Cl₂ in each method, with its modes, in our DFT code (2 atoms): 701 s on 8 vCPUs (Intel Xeon).", "the molecule O₂ in each method, in our DFT code (2 atoms): 229 s on 8 vCPUs (AMD EPYC).", "rough r²SCAN relaxations of a search, in our DFT code (168 atoms): 70 s on 8 vCPUs (AMD EPYC).", "single points in HSE06, DD-PBE0, HISS, with the search for lower states, in our DFT code (168 atoms): 48 s on one H200.", "HSE06 relaxation and single point, in our DFT code (168 atoms): 26 s on one H200.", "single points in r²SCAN, HSE06, DD-PBE0, HISS, with the search for lower states, in our DFT code (168 atoms): 142 s on one H200.", "single points in HSE06, with the search for lower states, in our DFT code (168 atoms): 42 s on one H200."]}